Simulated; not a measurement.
{"formula": "LiBa4Sb3O12", "space_group": "Im-3m", "property": "band gap under pressure", "method": {"name": "r²SCAN, from cells of slightly less and more volume with the shape and atoms relaxed, at 0 K", "program": "dft", "known_error": "In our tests of r²SCAN on nine mostly stiff crystals without moments, the gap's dE/d ln V was on average 1.0 eV from the measured one and its dE/dP 7 meV per GPa, though a soft crystal's error per GPa can be many times that."}, "notes": ["The slopes leave out spin–orbit coupling, which can change them.", "The remaining notes are on the crystal's structure and ground state.", "The gap in r²SCAN is typically 20 to 30% too narrow, by our tests."], "values": {"gap_slope_with_pressure_meV_per_GPa": 50.5, "gap_slope_with_log_volume_eV": -5.99, "least_direct_gap_slope_with_log_volume_eV": null, "hydrostatic_bulk_modulus_GPa": 119}, "structure": {"cell": {"a": 8.239}, "sites": [["Li", "2a", 0, 0, 0], ["Ba", "8c", 0.25, 0.25, 0.25], ["Sb", "6b", 0, 0.5, 0.5], ["O", "12d", 0.25, 0, 0.5], ["O", "12e", 0.269, 0, 0]], "relaxed_in": "r²SCAN", "starting_structure": "a calculated one from the Materials Project"}, "ground_state": {"method": "r²SCAN", "program": "dft", "energy_above_hull_meV_per_atom": 0, "band_gap_eV": 2.48, "band_gap_with_spin_orbit_eV": 2.48, "magnetic_order": "none"}, "notes_on_the_results": {"notes": ["With 2% less and more volume (steps of 0.02 in ln V), and the shape and atoms relaxed, the pressure changes by +2.49 and −2.26 GPa, which is a bulk modulus of 119 GPa.", "The r²SCAN gap changes by +121 meV when squeezed and by −119 meV when stretched, so dE/d ln V is −5.99 eV and dE/dP is 50.5 meV per GPa.", "The least direct gap is given no slope, since the cell folds the bands of a smaller one."]}, "run_times": {"this_property": ["r²SCAN relaxation in a fixed cell, 3 runs (20 atoms, 6×6×6 k-mesh): from 8 s to 11 s (both of those: 3 steps) on 16 vCPUs (AMD EPYC), summing to 28 s.", "r²SCAN single point with band energies, 3 runs (20 atoms, 32 k-points, bands at 8 k-points): 10 to 12 s each on 4 vCPUs (AMD EPYC), summing to 33 s.", "Together these used 9.7 vCPU-minutes."]}}